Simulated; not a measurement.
{"formula": "GaSnF5", "space_group": "C2/c", "property": "Seebeck coefficient against doping and temperature", "of": {"carriers": "electrons"}, "method": {"name": "Boltzmann equation at a constant relaxation time, on r²SCAN's bands with spin–orbit coupling", "program": "The DFT code and BoltzTraP2 26.3.1", "known_error": "In our only tests with gaps over 1 eV in r²SCAN, on three oxides and TiCoSb, whose gaps reach 2.2 eV, it fell short of all 14 measured coefficients, typically by a third."}, "notes": ["BoltzTraP2 interpolated the bands from 381 k-points that symmetry leaves distinct, and misses further points near the edges by about 1 meV.", "Each mass is that of one parabolic band with as many electrons and the same conductivity or Seebeck coefficient.", "The values without an axis are for grains of all orientations side by side. In so low a symmetry the axes are the conductivity's principal ones, which are found anew at each doping and temperature.", "While one sign of carrier conducts, the coefficient depends on how the relaxation time changes with energy, and not on its length. The second set of values has scattering in proportion to the density of states, which in doped crystals missed measurements by more, nearly always falling short, and sometimes had the wrong sign.", "Doping only moves the Fermi level in the static crystal's bands, which is crude at 10²¹ per cm³. Phonon drag and polarons are left out, and whether the crystal can be so doped or so heated isn't calculated.", "The remaining notes are on the crystal's structure and ground state.", "The gap of a halide in r²SCAN is typically 25 to 35% too narrow, by our tests."], "caution": "Some of these results are doubtful; see the notes after them.", "structure": {"cell": {"a": 7.309, "b": 7.459, "c": 7.27, "beta": 98.74}, "sites": [["Ga", "4a", 0, 0, 0], ["Sn", "4e", 0, 0.547, 0.25], ["F", "4e", 0, 0.0852, 0.25], ["F", "8f", 0.082, 0.2308, 0.5953], ["F", "8f", 0.2461, 0.0678, 0.0111]], "relaxed_in": "r²SCAN", "starting_structure": "a calculated one from the Alexandria database"}, "values": {"net_doping_per_cm3": [1e+18, 1e+19, 1e+20, 1e+21], "seebeck_coefficient_microvolt_per_K": {"300 K": [-521, -325, -150, -56], "600 K": [-634, -437, -249, -105], "900 K": [-704, -506, -312, -146]}, "seebeck_coefficient_with_scattering_by_density_of_states_microvolt_per_K": {"300 K": [-464, -270, -99, -22], "600 K": [-556, -359, -171, -50], "900 K": [-617, -420, -228, -81]}, "seebeck_coefficient_by_axis_microvolt_per_K": {"best conducting": {"300 K": [-522, -326, -150, -61], "600 K": [-636, -439, -251, -112], "900 K": [-708, -510, -317, -152]}, "second": {"300 K": [-519, -324, -149, -47], "600 K": [-632, -435, -247, -95], "900 K": [-700, -502, -308, -142]}, "third": {"300 K": [-519, -323, -148, -50], "600 K": [-631, -434, -245, -91], "900 K": [-691, -493, -298, -122]}}, "conductivity_over_relaxation_time_1e18_per_ohm_m_s": {"300 K": [0.027, 0.27, 2.7, 25], "600 K": [0.026, 0.26, 2.6, 24], "900 K": [0.025, 0.25, 2.5, 23]}, "conductivity_over_relaxation_time_by_axis_1e18_per_ohm_m_s": {"best conducting": {"300 K": [0.052, 0.52, 5.2, 48], "600 K": [0.05, 0.5, 5.0, 47], "900 K": [0.048, 0.48, 4.8, 46]}, "second": {"300 K": [0.016, 0.16, 1.6, 15], "600 K": [0.015, 0.15, 1.5, 14], "900 K": [0.014, 0.14, 1.4, 13]}, "third": {"300 K": [0.014, 0.14, 1.4, 13], "600 K": [0.013, 0.13, 1.3, 12], "900 K": [0.012, 0.12, 1.2, 10]}}, "fermi_level_above_the_conduction_band_bottom_eV": {"300 K": [-0.09, -0.03, 0.05, 0.23], "600 K": [-0.24, -0.12, 0.01, 0.21], "900 K": [-0.42, -0.24, -0.05, 0.19]}, "conductivity_mass_in_electron_masses": {"300 K": [1.0, 1.0, 1.0, 1.1], "600 K": [1.1, 1.1, 1.1, 1.2], "900 K": [1.1, 1.1, 1.1, 1.2]}, "seebeck_mass_in_electron_masses": {"300 K": [1.2, 1.2, 1.3, 1.9], "600 K": [1.5, 1.5, 1.6, 1.9], "900 K": [1.7, 1.7, 1.7, 1.9]}, "highest_power_factor_over_relaxation_time_1e10_W_per_m_K2_s": {"300 K": 9.0, "600 K": 27, "900 K": 49}, "doping_at_that_power_factor_per_cm3": {"300 K": 6e+20, "600 K": 8e+20, "900 K": 1e+21}, "seebeck_coefficient_at_that_power_factor_microvolt_per_K": {"300 K": -74, "600 K": -115, "900 K": -146}, "with_a_coefficient_of_at_least_100_microvolt_per_K": {"highest_power_factor_over_relaxation_time_1e10_W_per_m_K2_s": {"300 K": 7.2}, "doping_at_that_power_factor_per_cm3": {"300 K": 3e+20}, "seebeck_coefficient_at_that_power_factor_microvolt_per_K": {"300 K": -100}}, "gap_of_these_bands_eV": 4.21}, "ground_state": {"method": "r²SCAN", "program": "dft", "energy_above_hull_meV_per_atom": 20, "magnetic_order": "none"}, "notes_on_the_results": {"notes": ["The bands have a gap of 4.21 eV, against a gap of 4.24 eV without spin–orbit coupling.", "Within 0.3 eV of their bottom, the conduction bands have minima at Γ (one valley) and at the zone-boundary point k = (0.5, 0.5, 0) (2 valleys, 0.14 eV higher). Here k is in the reciprocal axes of the conventional cell. Valleys with a barrier of under 15 meV between them count as one.", "The highest power factor is sought among the dopings of 10¹⁷ to 10²¹ per cm³ that give the coefficient the carriers' own sign, and leave the Fermi level within 0.5 eV of the gap. At 900 K it is still rising at one of those limits. At 300 K its coefficient is under 100 μV/K in size, so the carriers' own conduction of heat would leave a poor thermoelectric.", "The remaining notes are on the crystal's structure and ground state.", "The crystal's relaxation moved far from the starting structure."]}, "run_times": {"this_property": ["r²SCAN+SOC single point with band energies, 3 runs (14 atoms, 50 k-points): from 10 s (bands at 60 k-points) to 83 s (bands at 271 k-points) on 16 vCPUs, summing to 2.0 min.", "BoltzTraP2, band interpolation and Boltzmann transport (14 atoms, 4 bands, 381 irreducible k-points): 4 s on 4 vCPUs (AMD EPYC).", "BoltzTraP2, band interpolation and search for valleys (14 atoms, 4 bands, 381 irreducible k-points): 3 s on 4 vCPUs (AMD EPYC).", "Together these used 33 vCPU-minutes."]}}